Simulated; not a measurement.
{"formula": "KClO3", "space_group": "P2_1/m", "property": "relaxed structure and ground state", "method": {"name": "optB88-vdW", "program": "VASP 6.6.1", "in_general": "The crystal is relaxed with density functional theory in VASP, a plane-wave PAW code, using optB88-vdW, a nonlocal van der Waals functional, with spin. DFT starts from a learned potential's guess (PET-MAD or PET-OMat) where that lies near the starting structure, and from the starting structure too where the guess goes far. A few collinear magnetic orders are tried wherever a moment survives, and the relaxation keeps the starting symmetry unless such an order lowers it. All this is at 0 K, for perfectly ordered crystals, without zero-point energy, spin–orbit coupling or a Hubbard U. VASP gives the energies, forces and stresses, and our own optimiser moves the atoms and the cell, with the stress corrected for the finite cutoff."}, "values": {"volume_Å3_per_atom": 16.87, "density_g_per_cm3": 2.41, "formation_energy_eV_per_atom": -0.869, "band_gap_eV": 5.29, "least_direct_gap_eV": 5.31, "magnetic_order": "none"}, "structure": {"cell": {"a": 4.643, "b": 5.568, "c": 6.864, "beta": 108.08}, "sites": [["K", "2e", 0.1485, 0.25, 0.2918], ["Cl", "2e", 0.4503, 0.25, 0.8277], ["O", "2e", 0.7924, 0.25, 0.8813], ["O", "4f", 0.3384, 0.0316, 0.6941]], "relaxed_in": "optB88-vdW", "starting_structure": "a measured one from the Crystallography Open Database", "before_relaxation": {"space_group": "P2_1/m", "cell": {"a": 4.63, "b": 5.568, "c": 6.968, "beta": 108.37}, "sites": [["K", "2e", 0.1469, 0.25, 0.2914], ["Cl", "2e", 0.4465, 0.25, 0.8255], ["O", "2e", 0.7844, 0.25, 0.8835], ["O", "4f", 0.3399, 0.0361, 0.6943]]}}, "measured": ["Measured at an unlisted temperature: a = 4.630 Å, b = 5.568 Å, c = 6.968 Å and β = 108.37° (Acta Crystallographica B 37, 913, 1981; COD 2106873). The relaxed volume is 1.1% smaller. In the measured cell, the relaxed fractional coordinates put every atom within 0.05 Å of its measured place."], "notes_on_the_results": {"notes": ["Relaxed KClO₃: space group P2_1/m, 10 atoms in the primitive cell, 16.87 Å³ per atom, 2.41 g/cm³", "Neighbours: K has 9 O at 2.78 to 3.07 Å. Cl has 3 O (2 at 1.51 and 1 at 1.52 Å). O1 has 1 Cl at 1.52 Å and 3 K (1 at 2.79 and 2 at 3.07 Å). O2 has 1 Cl at 1.51 Å and 3 K (1 at 2.78, 1 at 2.83 and 1 at 2.89 Å).", "Formation energy: −0.869 eV per atom, from bcc K (space group Im-3m), Cl₂ molecules and O₂ molecules.", "Magnetism: no moments survive from a start with parallel spins.", "Band gap (optB88-vdW): 5.29 eV, indirect, from the zone-boundary point k = (0.5, 0, 0) to a point near k = (0.5, 0.31, −0.47). The least direct gap is 5.31 eV, at a point near k = (0.5, 0.27, −0.49). Here k is in the reciprocal axes of the conventional cell."]}, "run_times": {"this_calculation": ["VASP, optB88-vdW single point, 2 runs (10 atoms): 42 s (30 k-points, spin-polarised, light settings) and 66 s (144 k-points) on 16 vCPUs (AMD EPYC).", "The learned potential PET-OMat, finite-difference Hessian to precondition DFT's relaxation (10 atoms): 15 s on 4 vCPUs (AMD EPYC).", "VASP, optB88-vdW relaxation (10 atoms, 30 k-points, 5 steps): 2.1 min on 16 vCPUs (AMD EPYC).", "VASP, optB88-vdW single point with band energies (10 atoms, 60 k-points, bands at 185 k-points): 2.0 min on 16 vCPUs (AMD EPYC).", "Together these used 97 vCPU-minutes."]}}